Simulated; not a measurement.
{"formula": "Ti4Rh4Pt5", "space_group": "I4/m", "property": "orbital make-up of the electronic states", "method": {"name": "r²SCAN, with Löwdin's projections of the states", "program": "our DFT code", "known_error": "In our tests on 61 crystals, our DFT code and VASP agreed within 0.05 eV on a centre and 1 point on a share nine times in ten, but another choice of orbitals often changes a share by 10 to 60% of itself, and typically moves a centre by 0.1 eV, or by 0.3 for an early metal's d and 0.7 for a metal's p."}, "notes": ["Our DFT code projects the states on free atoms' orbitals, made orthogonal by Löwdin's method, and our own script averages over energy, so counts and shares are approximate.", "A shell's centre is the mean energy of the middle 80% of its filled states, over all its element's atoms, and its marks are the means around their 10% and 90% points. Its count includes its share of the bonds, so a formally empty shell has one too.", "Energies are from the Fermi level, and states are counted down to −12 eV, or −17 for Ti 3d. A shell may have gaps between its marks, so its centre is a mean and needn't be a level. Weight in a distant band can pull a mark far out, and the centre too.", "Densities of states are of both spins, and are converged to about 5%, except beside narrow peaks and in dips. Those at the Fermi level are averaged over about 0.1 eV, so beside a steep edge they take in its tail.", "The rest of the states lies in shells that aren't named, such as most elements' outer s, or in no orbital, as between the atoms. Most metals' empty p shells aren't projected on, so their neighbours' counts and shares take in part of that weight.", "These states are calculated without spin–orbit coupling, which would split Pt 5d."], "values": {"filled_shells": {"Ti 3d": {"electrons_per_atom": 2.7, "centre_eV": -2.71, "lower_mark_eV": -5.5, "upper_mark_eV": -0.5}, "Rh 4d": {"electrons_per_atom": 8.3, "centre_eV": -2.64, "lower_mark_eV": -4.9, "upper_mark_eV": -0.8}, "Pt 5d": {"electrons_per_atom": 8.9, "centre_eV": -4.03, "lower_mark_eV": -6.1, "upper_mark_eV": -1.6}}, "states_at_the_fermi_level_per_eV_per_atom": 0.52, "mean_states_per_eV_per_atom_in_ranges_from_the_fermi_level": {"−1.5 to 0 eV": 0.85, "−0.3 to 0 eV": 0.68, "0 to 0.3 eV": 0.47, "0 to 1.5 eV": 0.88}, "shares_at_the_fermi_level_percent": {"Ti 3d": 32, "Rh 4d": 32, "Pt 5d": 19, "the rest": 17}, "states_at_the_fermi_level_per_eV_per_atom_of_its_element": {"Ti 3d": 0.54, "Rh 4d": 0.53, "Pt 5d": 0.26}}, "structure": {"cell": {"a": 9.931, "c": 3.909}, "sites": [["Ti", "8h", 0.1306, 0.2419, 0], ["Rh", "8h", 0.0907, 0.6175, 0], ["Pt", "2a", 0, 0, 0], ["Pt", "8h", 0.3083, 0.4433, 0]], "relaxed_in": "r²SCAN", "starting_structure": "a calculated one from the Alexandria database"}, "ground_state": {"method": "r²SCAN", "program": "our DFT code", "energy_above_hull_meV_per_atom": 70, "magnetic_order": "none"}, "notes_on_the_results": {"notes": ["Within 1.5 eV of the Fermi level the density of states, per eV and atom and averaged over about 0.1 eV, is highest (1.46) at +1.30 eV. Within 1.5 eV of the Fermi level it is lowest (0.40) at +0.30 eV."]}, "run_times": {"this_property": ["Our DFT code, r²SCAN single point with density of states (13 atoms, 10×10×10 k-mesh, 18×18×18 k-mesh for the density of states): 2.8 min on 16 vCPUs (Intel Xeon)."]}}